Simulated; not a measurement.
{"formula": "Sr3Sc2IrO9", "space_group": "P-3m1", "property": "Mössbauer parameters", "of": {"nucleus": "193Ir"}, "method": {"name": "r²SCAN", "program": "dft", "known_error": "These runs use the DFT code's usual PAW data, as the ground state did."}, "notes": ["The hyperfine field rests on the calculated magnetic order, leaves out its orbital and dipolar parts, which can be as large, and isn't given as a value. It has hardly been tested at this nucleus, and may be several times off.", "Spin–orbit coupling is left out, which can move the gradients at and beside Ir. In our tests it moved some heavy elements' by next to nothing, and Bi's in Bi₂Se₃ by over half.", "The gradients are those of the magnetic state, whose order, uneven filling of the orbitals or slight distortion can give a site a gradient or an asymmetry that the structure's symmetry forbids.", "The gradient at Ir depends on how its open d shell is filled, which spin–orbit coupling, left out here, can change. In our tests on four salts of Fe with nearly degenerate d orbitals, the splittings were mostly 1.6 to 3 times too large.", "The remaining notes are on the crystal's structure and ground state.", "With spin–orbit coupling a gap in r²SCAN is usually too narrow, so it needn't be nearer the real one than the gap without.", "The magnetic orders were compared without spin–orbit coupling, which is strong on Ir, and can change which is lowest.", "r²SCAN can choose the wrong magnetic order, or give one to a crystal that really has none."], "caution": "The crystal's structure or ground state is in some doubt; see the notes after the results.", "values": {"sites": {"Ir": {"isomer_shift_mm_per_s": 1.01, "quadrupole_splitting_mm_per_s": 0.13, "Vzz_1e21_V_per_m2": 0.79, "asymmetry": 0.76, "Vzz_axis": "at 48° to its shortest bond (to O)", "contact_hyperfine_field_T": null}}}, "structure": {"cell": {"a": 5.705, "c": 6.979}, "sites": [["Sr", "1a", 0, 0, 0], ["Sr", "2d", "1/3", "2/3", 0.3161], ["Sc", "2d", "1/3", "2/3", 0.8386], ["Ir", "1b", 0, 0, 0.5], ["O", "3e", 0.5, 0, 0], ["O", "6i", 0.1591, 0.8409, 0.6572]], "relaxed_in": "r²SCAN", "starting_structure": "a guess, made by putting other elements into another crystal's structure, and relaxing or resizing it with learned potentials"}, "ground_state": {"method": "r²SCAN", "program": "dft", "energy_above_hull_meV_per_atom": 0, "magnetic_order": "antiferromagnetic"}, "notes_on_the_results": {"notes": ["The parameters are for atoms at rest. Velocities are for the γ ray of 73 keV. The splitting has the sign of eQVzz, for the ground level's tabulated quadrupole moment Q of +751 mb (Stone, IAEA, INDC(NDS)-0833, 2021).", "At Ir the calculation gives a contact hyperfine field of size 90.7 T.", "By Löwdin's projections in the DFT code, Ir's d orbitals hold 6.52 electrons, and dxy + dx²−y² − (dxz + dyz)/2 − dz² is −0.01, with z along the axis of Vzz. These counts move charge from anions to cations, so they compare only between sites with like neighbours, and to about 0.03 electron. A positive imbalance makes Vzz more positive, but uneven p orbitals, which aren't counted, often outweigh it.", "The isomer shift is against Ir metal, from the density at the nucleus by a straight line that is fitted to the measured shifts of 7 sites. So few sites make the known error itself unsure, and five of them are complex ions, which we calculated in salts of our own choice.", "The remaining notes are on the crystal's structure and ground state.", "Without a U, the gap in r²SCAN of a compound with moments on an open d shell can be several times too narrow."]}, "run_times": {"this_property": ["r²SCAN single point with electric field gradients (30 atoms, 96 k-points, spin-polarised): 48 s on 16 vCPUs (Intel Xeon).", "r²SCAN single point (30 atoms, 96 k-points, spin-polarised): 59 s on 16 vCPUs (AMD EPYC).", "Together these used 29 vCPU-minutes."]}}